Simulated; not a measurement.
{"molecule": "Mo(NtBu)2Me2", "what": "The cross section and rate for the ionisation of bis(tert-butylimido)dimethylmolybdenum by electrons, with its polarisability, in the gas", "formula": "C10H24MoN2", "ligands": {"NtBu": "tert-butylimido", "Me": "methyl"}, "about": "Each species is calculated as one molecule in vacuum, in its lowest form found. Molecules are chosen to fill series, and some have never been made.", "series": ["The ions of Mo(NtBu)2X2, in the gas", "The ions of Mo(NtBu)ₙMe2, in the gas", "The ions of Mo(NtBu)2Meₙ, in the gas"], "method": {"structure": "The lowest form found of the neutral, a singlet, from starts that the learned potential OrbMol-v2 proposed. It was relaxed in ωB97X-D3(BJ), in PySCF.", "cross_section": "The binary-encounter-Bethe (BEB) model of Kim and Rudd (Phys. Rev. A 50, 3954), a formula with no fitted constant, on the binding and kinetic energies of Hartree–Fock orbitals from PySCF 2.15.1. Those are in def2-TZVP. The level with the largest share (99%) of the orbital that ωB97X-D3(BJ)'s ion lacks is moved to ωB97M-V's vertical ionisation energy, as is any that lies above that, and the others keep Hartree–Fock's energies, which are often too deep. The rates depend strongly on those levels, so they're rougher than the peak. It's the total over all the ions that a collision gives, but leaves out excitation followed by autoionisation. Orbitals of like energies are listed together. Atoms beyond Ne have that basis uncontracted, and SBKJC core potentials, after Huo and Kim (Chem. Phys. Lett. 319, 576). Ionisation from those cores is left out.", "on_G₀W₀'s_levels": "The same sum, on ωB97X-D3(BJ)'s orbitals in that basis, with their binding energies from PySCF's G₀W₀ (density-fitted, by analytic continuation), and with no level moved. Each estimates a band of the photoelectron spectrum, without spin–orbit coupling, though beyond about 20 eV a real band often breaks up into satellites. Levels that DFT puts deeper than 40 eV only keep DFT's energies, and are marked so. A level's make-up is Löwdin's, in the free atoms' orbitals.", "dipole_and_polarisability": "ωB97M-V without its VV10 term, in PySCF, with all electrons in x2c-TZVPPall and diffuse functions. The polarisability is the electronic part alone, from the dipole in small static fields."}, "checks_against_measurements": ["On 1 measured peak cross section of a transition metal's compound, BEB on Hartree–Fock's levels is off by 0.30 Å² (2.0%), but that is too few to judge. BEB on G₀W₀'s levels is off by 9.7%.", "The rates, and the cross sections away from the peak, aren't checked.", "On 23 measured first photoelectron bands of transition metals' compounds (mostly closed shells), G₀W₀ is off by a mean of 0.25 eV (2.6%) and at most 0.7 eV, which passes the limit of 5% that was set beforehand. Their deeper levels aren't checked.", "On 16 measured polarisabilities (of hydrides, halides, three metallocenes and OsO4), ωB97M-V is off by a mean of 0.31 Å³ (3.6%), which passes the limit of 6% that was set beforehand, as do its trends. It had no case like this one, so this counts as unchecked."], "doubts": ["Some of these results are doubtful; see the notes after them."], "vertical_ionisation_energy_eV": {"ωB97M-V": 8.37, "PBE0-D3(BJ)": 7.99, "r²SCAN-D4": 7.79, "B2GP-PLYP-D3(BJ)": 8.75}, "Hartree–Fock_orbitals_[binding_eV,kinetic_eV,electrons]": [[9.3, 38.7, 2, "moved to the ionisation energy"], [9.7, 44.6, 2], [11.0, 42.8, 4], [11.5, 31.3, 2], [11.7, 38.9, 2], [12.8, 34.9, 2], [13.2, 33.4, 6], [13.8, 39.3, 2], [13.9, 28.6, 4], [14.1, 36.7, 2], [14.7, 26.1, 8], [15.0, 26.4, 8], [16.4, 27.4, 6], [16.6, 26.9, 2], [17.1, 32.2, 4], [20.0, 42.5, 4], [24.7, 33.5, 4], [25.4, 34.8, 8], [26.7, 47.8, 4], [31.4, 42.9, 4], [52.4, 50.0, 6], [83.8, 33.1, 2], [305.4, 435.9, 20], [423.1, 602.0, 4]], "BEB_cross_section_Å²": {"10 eV": 0.329, "12 eV": 1.17, "15 eV": 3.86, "20 eV": 11.7, "30 eV": 23.2, "50 eV": 32.9, "70 eV": 35.1, "100 eV": 34.3, "200 eV": 27.4, "500 eV": 16.1, "1000 eV": 9.77}, "its_peak": {"eV": 76, "Å²": 35.2}, "BEB_rate_coefficient_for_Maxwellian_electrons_m³_per_s": {"kT = 2 eV": {"value": 7.6e-16, "with_the_methods'_highest_and_lowest_ionisation_energies": [6.9e-16, 9.1e-16]}, "kT = 3 eV": {"value": 6.1e-15, "with_the_methods'_highest_and_lowest_ionisation_energies": [5.8e-15, 6.7e-15]}, "kT = 5 eV": {"value": 4.2e-14, "with_the_methods'_highest_and_lowest_ionisation_energies": [4.1e-14, 4.4e-14]}, "kT = 10 eV": {"value": 2.3e-13, "with_the_methods'_highest_and_lowest_ionisation_energies": [2.3e-13, 2.3e-13]}}, "on_G₀W₀'s_levels": {"G₀W₀_levels_[binding_eV,kinetic_eV,electrons,make-up]": [[8.5, 40.2, 2, "54% N 2p, 37% C 2p"], [8.7, 46.5, 2, "67% N 2p"], [9.9, 44.4, 4, "40% N 2p, 28% Mo 4d"], [10.3, 32.1, 2, "66% C 2p"], [10.3, 40.5, 2, "44% C 2p, 37% Mo 4d"], [11.8, 35.9, 2, "64% C 2p, 26% H 1s"], [12.2, 34.0, 6, "61% C 2p, 27% H 1s"], [12.5, 40.5, 2, "43% C 2p, 25% H 1s"], [12.8, 37.8, 2, "43% C 2p, 25% H 1s"], [13.1, 29.3, 4, "57% C 2p, 41% H 1s"], [13.6, 26.5, 6, "58% C 2p, 36% H 1s"], [13.8, 27.2, 8, "56% C 2p, 34% H 1s"], [14.0, 27.0, 2, "57% C 2p, 33% H 1s"], [15.1, 28.3, 6, "64% C 2p, 23% H 1s"], [15.3, 27.8, 2, "62% C 2p, 24% H 1s"], [15.5, 33.1, 4, "50% C 2p"], [17.6, 43.4, 4, "28% C 2p, 21% H 1s"], [21.3, 34.3, 4, "52% C 2s, 40% H 1s"], [22.3, 35.6, 8, "47% C 2s, 32% H 1s"], [22.6, 48.4, 4, "32% N 2s, 24% C 2s"], [26.5, 43.0, 4, "47% C 2s, 23% N 2s"], [46.1, 49.8, 6, "95% Mo 4p", "DFT's"], [73.2, 33.1, 2, "93% Mo 4s", "DFT's"], [279.5, 435.5, 20, "99% C 1s", "DFT's"], [391.8, 601.3, 4, "100% N 1s", "DFT's"]], "BEB_cross_section_Å²": {"10 eV": 0.472, "12 eV": 1.97, "15 eV": 6.29, "20 eV": 15.7, "30 eV": 28.7, "50 eV": 38.8, "70 eV": 40.8, "100 eV": 39.4, "200 eV": 31.0, "500 eV": 18.1, "1000 eV": 10.9}, "its_peak": {"eV": 72, "Å²": 40.8}, "BEB_rate_coefficient_for_Maxwellian_electrons_m³_per_s": {"kT = 2 eV": 1.2e-15, "kT = 3 eV": 9e-15, "kT = 5 eV": 5.7e-14, "kT = 10 eV": 2.9e-13}, "agreement": "Its first level, at 8.50 eV, is 2% above ωB97M-V's vertical ionisation energy. Its peak is 16% above that on Hartree–Fock's levels, and its rate at kT = 3 eV is 47% above theirs."}, "in_ωB97M-V": {"dipole_moment_D": 1.3, "mean_polarisability_Å³": 28.7}, "atoms_in_ωB97X-D3(BJ)_Å": "Mo 0.000 0.000 0.000; C 1.091 3.123 1.749; C 1.964 1.882 1.524; C 3.095 2.184 0.531; C 2.544 1.393 2.859; N 1.149 0.815 0.985; H 0.679 3.483 0.796; H 1.681 3.936 2.202; H 0.251 2.883 2.419; H 3.704 1.283 0.362; H 2.681 2.504 -0.437; H 3.748 2.982 0.916; H 3.185 2.167 3.310; H 1.733 1.154 3.564; H 3.146 0.485 2.705; C -1.998 3.100 -1.021; C -1.109 2.211 -1.901; C -1.877 1.762 -3.153; C 0.173 2.951 -2.303; N -0.762 1.022 -1.153; H -2.297 4.010 -1.565; H -2.906 2.555 -0.723; H -1.461 3.397 -0.107; H -2.176 2.634 -3.757; H -2.782 1.205 -2.867; H -1.248 1.105 -3.772; H -0.065 3.836 -2.914; H 0.830 2.288 -2.887; H 0.723 3.283 -1.411; C -1.526 -0.704 1.294; H -1.079 -1.375 2.048; H -2.268 -1.264 0.699; H -2.054 0.103 1.826; C 1.067 -1.470 -1.096; H 1.854 -1.049 -1.740; H 1.543 -2.167 -0.385; H 0.360 -2.025 -1.737", "notes_on_the_results": {"doubts": ["In the reference determinant of B2GP-PLYP-D3(BJ), Mo(NtBu)2Me2⁺ at the neutral's structure is a mixture of spins (⟨S²⟩ is 1.06, against 0.75 for a pure doublet), which makes B2GP-PLYP-D3(BJ) less sure."]}, "run_times": ["ωB97X-D3(BJ) relaxations of a neutral species, with its vibrations, and its single points in four functionals and with spin–orbit coupling, and its ions at that structure, its Hartree–Fock orbitals and its dipole in small fields, in PySCF (37 atoms): 7,413 s on 16 vCPUs (AMD EPYC).", "ωB97X-D3(BJ) single points of a neutral and its cation, with the neutral's Hartree–Fock orbitals and G0W0 levels, in PySCF (37 atoms): 939 s on 32 vCPUs (Intel Xeon)."]}